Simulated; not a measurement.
{"formula": "TiV2Mo2", "space_group": "Cmcm", "property": "Bader charges", "method": {"name": "r²SCAN, with Bader's analysis of the density", "program": "our DFT code", "known_error": "In our tests on over 100 crystals, our DFT code's and VASP's mean charges of an element differed by 0.01 e in the median, and by about 0.3 e at most, in perchlorates, where our DFT code's match a calculation with all the electrons."}, "notes": ["Sites are numbered by element in the order of the structure's list, and are given only where an element's atoms differ by 0.05 e or more.", "A Bader charge is not an oxidation state: in a salt it's usually smaller, and in an alloy it also counts how the atoms share the space.", "Our own script averages the atoms' charges, and gives any maximum of the density on a bond between two like atoms of a non-metal or metalloid to those atoms.", "Electrons between the atoms, as in an electride, count as an atom's unless the density has a maximum there."], "caution": "The crystal's structure or ground state is in some doubt; see the notes after the results.", "values": {"mean_charges_e": {"Ti": 1.06, "V": 0.41, "Mo": -0.94}, "charges_of_unlike_sites_e": {"V1": 0.47, "V2": 0.34, "Mo1": -0.9, "Mo2": -0.97}, "mean_basin_volumes_Å3": {"Ti": 10.3, "V": 12.3, "Mo": 19.4}}, "structure": {"cell": {"a": 4.225, "b": 15.38, "c": 4.533}, "sites": [["Ti", "4c", 0, 0.1474, 0.25], ["V", "4c", 0, 0.3465, 0.25], ["V", "4c", 0, 0.9545, 0.25], ["Mo", "4c", 0, 0.5467, 0.25], ["Mo", "4c", 0, 0.7541, 0.25]], "relaxed_in": "r²SCAN", "starting_structure": "a calculated one from the Alexandria database"}, "ground_state": {"method": "r²SCAN", "program": "our DFT code", "energy_above_hull_meV_per_atom": 45, "magnetic_order": "ferromagnetic", "kind_of_order_is_decided_in_this_method": false}, "notes_on_the_results": {"notes": ["The remaining notes are on the crystal's structure and ground state.", "The magnetic order is undecided, since the lowest states are too close to rank with confidence. DFT often gives a metal weak moments that the real one lacks, so this one's may not be real."]}, "run_times": {"this_property": ["Our DFT code, r²SCAN single point with Bader charges (10 atoms, 576 k-points, spin-polarised): 57 s on 16 vCPUs (AMD EPYC)."]}}